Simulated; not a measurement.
{"material": "amorphous SiO₂/largely crystalline HfO₂ with an oxide layer of Sn, at 10.9×10¹⁴ cations/cm²", "family": "thinner and thicker dipole layers between amorphous silica and largely crystalline hafnia", "design": {"dopant": "Sn", "codopant": null, "share": 50, "cations": 12}, "added_cations_1e14_per_cm2": {"Sn": 10.88}, "method": "Learned potentials made this structure. NEP89 quenched the two films, and PET-MAD relaxed them, and then, with every mass set to 25 u, melted the middle of the stack at 5000 K, held it at 3200 K for 4.5 ps, cooled it to 1400 K in 9 ps and then to 100 K, and relaxed it. r²SCAN at 500 eV (PAW, Γ point, dipole correction) then relaxed it for up to 12 steps, towards 0.12 eV/Å. Atoms tagged 0 stayed where the potentials put them, and those tagged 2 moved as one body. The undoped stacks' and crystalline oxides' values were calculated beforehand in the DFT code, with the same PAW files. A threshold shift is the vacuum step of a blank, which is the same stack with a layer of HfO₂, less this stack's. The blank's layer has as many cations as this one. What HSE06 adds to the blank is taken from a blank with eight. No cell was tested for whether bonds still join the silica to the hafnia.", "check_against_measurements": "At this dose the method failed its check. With La, Al and Y, mean shifts from the blank were 0.37 V off, where predicting no shift gives 0.29, though the three came out in the measured order. From the stack with no layer, which wasn't the check's zero, they were 0.20 V off. The measured values were interpolated or scaled from other doses, and the other elements and quantities are unchecked at this one. No measured shift was compared for Sn.", "limits": "There is no silicon channel, gate metal or fixed charge, and the layer was put at the interface by hand. The potentials have no explicit long-range electrostatics. PET-MAD's energies favour large dipoles more than r²SCAN's do, so it probably exaggerates differences between layers. The slab's free faces can set its gap. The melt's height is fixed by an assumed volume for each oxide, which the added thickness mostly repeats.", "note": "This is one small glass. Its step scatters from glass to glass by 0.6 to 1.2 V, depending on the layer, so only the mean of many is a prediction. A state's shares are as the DFT code divides it among the atoms, and another division would give other shares.", "zero_of_the_shifts": "The blank only adds HfO₂ to HfO₂, which should shift nothing, yet its vacuum step lies 0.41 ± 0.05 V from that of the stack with no layer, for an unknown cause. So the zero of these shifts is unsure by about that much, and those from the blank were mostly more negative than the measured ones.", "threshold_shift_of_all_cells_V": {"mean": 0.073, "standard_error": 0.07, "cells": 122, "mean_from_the_stack_with_no_layer": 0.473}, "r2SCAN": {"vacuum_step_hafnia_less_silica_eV": -1.888, "slab_gap_eV": 2.601, "highest_filled_state_shares": {"Si": 0.0, "O": 0.96, "Hf": 0.02, "Sn": 0.02}, "lowest_empty_state_shares": {"Si": 0.03, "O": 0.59, "Hf": 0.03, "Sn": 0.35}, "threshold_shift_V": -0.047, "largest_force_left_eV_per_angstrom": 0.098, "dopants": {"Sn": {"effective_coordination_number": 5.04, "oxygen_bond_angstrom": 2.04, "share_of_its_oxygens_on_Si": 0.43, "share_of_its_oxygens_on_Hf": 0.4}}, "Si_O_Si_bridges": 38, "oxygens_on_one_Si": 20, "O_O_bonds": 0}, "structure_from_the_learned_potentials": {"cell_angstrom": [10.5, 10.5, 31.0], "elements": "Si O Si Si Si O O Si O O Si O O O O O Si O Si O O O O Si O Si Si O O O O Si O O O Si Si Si O O O Si Si Si Si O Si O O O O O O Si O O Si O O O O O O O O O Si O O Si O O Hf Hf O O O O Hf O Hf O O O O O O O Hf O O O O Hf Hf O O O Hf Hf O O Hf Hf O O O Hf O O O O O O O Hf Hf O Hf O O O O O O O O Hf O Hf O Hf Hf O O Hf O Hf O Hf O Hf Hf O Sn O O O Sn O O O O O O Sn O O O O Sn Sn O O O Sn O O O O O Sn Sn O Sn Sn Sn Sn O O", "tags": "000101000001100001110101011000110100001110110110101011000011010011101011212221211122111211212222122122212211221122212211112211121211211221221111111111111111111111111111111111111111", "positions_angstrom": [[4.517, 4.554, 6.343], [3.075, 4.313, 7.036], [4.161, 9.939, 6.36], [6.31, 1.67, 13.47], [8.043, 7.101, 6.426], [7.518, 5.348, 11.434], [4.951, 3.144, 5.686], [3.866, 0.668, 8.841], [1.1, 3.578, 8.703], [8.564, 9.489, 8.792], [5.426, 1.963, 6.704], [0.559, 8.342, 15.635], [1.717, 4.374, 12.265], [9.339, 2.092, 8.431], [1.422, 2.11, 6.596], [8.844, 5.83, 5.829], [1.598, 0.598, 7.176], [6.389, 8.322, 14.155], [3.996, 0.035, 12.028], [7.139, 2.546, 12.335], [9.036, 8.365, 6.488], [8.732, 3.278, 15.344], [6.899, 2.22, 7.269], [9.661, 4.496, 14.859], [2.257, 0.732, 8.655], [6.694, 6.668, 10.988], [8.619, 9.176, 10.39], [7.51, 6.721, 7.923], [4.508, 1.939, 8.057], [8.569, 0.456, 6.534], [0.701, 4.118, 15.336], [10.321, 7.445, 12.01], [5.689, 4.797, 7.45], [7.788, 2.052, 19.25], [2.621, 10.382, 6.141], [6.006, 6.187, 8.222], [9.541, 4.578, 6.545], [8.461, 1.982, 7.05], [5.649, 6.718, 12.264], [5.729, 6.207, 9.779], [10.039, 8.534, 10.827], [9.264, 9.726, 7.324], [7.418, 1.114, 17.945], [3.748, 6.272, 15.206], [1.624, 3.633, 7.15], [2.523, 10.406, 12.715], [3.089, 3.989, 13.076], [5.227, 0.574, 5.888], [7.432, 8.069, 10.692], [0.638, 4.596, 6.286], [2.808, 9.437, 15.651], [5.017, 7.252, 7.501], [1.208, 7.735, 12.781], [5.155, 7.965, 13.196], [9.304, 4.631, 8.178], [4.519, 5.859, 5.352], [5.155, 7.275, 5.875], [0.322, 10.137, 7.369], [9.195, 5.881, 15.638], [4.084, 0.523, 10.458], [6.736, 7.377, 5.491], [7.134, 7.509, 18.298], [4.384, 8.617, 5.454], [4.37, 9.854, 8.0], [6.941, 5.271, 14.415], [10.007, 3.565, 10.702], [0.139, 4.563, 11.87], [8.979, 3.137, 6.028], [3.878, 7.453, 14.085], [10.008, 3.449, 9.063], [4.677, 9.059, 12.135], [10.487, 6.038, 11.232], [3.681, 2.928, 24.128], [1.957, 6.433, 21.544], [8.924, 1.517, 23.642], [3.683, 1.556, 25.602], [1.934, 4.046, 23.826], [3.812, 5.329, 21.612], [0.182, 2.932, 24.123], [5.405, 5.424, 19.605], [3.539, 8.986, 20.113], [3.665, 2.425, 21.977], [5.43, 1.518, 23.642], [3.679, 6.816, 25.573], [3.618, 7.894, 21.916], [0.173, 8.132, 21.94], [7.234, 5.472, 21.367], [1.936, 9.303, 23.814], [5.486, 6.505, 21.527], [7.087, 7.969, 21.989], [7.182, 4.376, 25.646], [0.23, 2.554, 22.042], [3.678, 4.374, 25.648], [0.185, 8.186, 24.094], [5.43, 5.524, 25.212], [8.93, 4.043, 23.831], [0.01, 2.118, 13.311], [3.688, 9.612, 25.632], [8.934, 0.262, 25.22], [7.153, 4.099, 19.696], [5.43, 4.044, 23.836], [0.184, 4.376, 25.641], [7.184, 8.183, 24.098], [5.581, 1.539, 21.525], [0.181, 6.816, 25.566], [5.427, 6.771, 23.62], [10.391, 0.67, 20.34], [8.891, 1.785, 21.294], [5.439, 9.301, 23.817], [1.934, 6.776, 23.616], [6.467, 1.98, 16.968], [5.419, 2.943, 20.029], [7.179, 1.558, 25.603], [0.186, 9.614, 25.632], [0.184, 1.557, 25.593], [8.854, 6.859, 21.443], [3.686, 8.184, 24.096], [7.179, 6.816, 25.574], [6.918, 9.248, 20.129], [1.831, 7.691, 19.924], [8.866, 8.566, 20.2], [4.9, 10.373, 20.649], [8.926, 6.772, 23.617], [7.188, 9.613, 25.637], [7.16, 2.769, 22.01], [8.904, 5.979, 19.457], [9.734, 4.665, 13.252], [1.933, 5.524, 25.205], [10.384, 8.623, 18.039], [7.179, 2.93, 24.129], [7.38, 0.319, 21.336], [2.009, 8.418, 17.125], [8.931, 5.524, 25.207], [0.024, 5.672, 21.503], [8.385, 8.264, 16.115], [5.437, 0.262, 25.221], [1.938, 1.52, 23.64], [1.854, 1.497, 21.491], [8.934, 9.301, 23.815], [1.937, 0.262, 25.218], [2.459, 6.49, 16.2], [0.341, 9.206, 20.135], [0.0, 4.661, 19.644], [9.038, 3.618, 20.426], [1.324, 2.16, 14.833], [9.041, 7.496, 13.008], [2.004, 10.062, 18.531], [10.14, 10.062, 14.082], [5.319, 6.708, 18.051], [7.453, 0.696, 14.083], [3.809, 8.07, 18.129], [2.489, 2.649, 16.51], [0.732, 0.788, 16.24], [5.346, 7.908, 20.058], [5.834, 2.937, 14.44], [6.905, 3.651, 16.009], [7.129, 4.672, 17.703], [0.582, 3.246, 18.226], [3.474, 4.774, 18.08], [8.437, 0.039, 11.265], [1.634, 9.157, 14.034], [1.642, 1.514, 17.984], [1.883, 4.752, 20.299], [4.999, 0.969, 12.896], [2.842, 2.512, 13.678], [3.714, 4.006, 19.942], [3.375, 4.921, 14.415], [0.359, 5.832, 17.889], [5.083, 6.186, 16.132], [8.784, 0.642, 17.199], [6.687, 10.291, 18.5], [9.045, 7.016, 17.689], [1.789, 4.612, 17.034], [4.426, 4.096, 12.168], [6.32, 4.367, 12.697], [7.905, 7.104, 14.527], [9.069, 0.845, 12.94], [9.706, 9.811, 16.117], [2.605, 2.141, 19.662], [2.09, 10.075, 21.157]]}, "structure_after_r2SCAN": {"cell_angstrom": [10.5, 10.5, 31.0], "elements": "Si O Si Si Si O O Si O O Si O O O O O Si O Si O O O O Si O Si Si O O O O Si O O O Si Si Si O O O Si Si Si Si O Si O O O O O O Si O O Si O O O O O O O O O Si O O Si O O Hf Hf O O O O Hf O Hf O O O O O O O Hf O O O O Hf Hf O O O Hf Hf O O Hf Hf O O O Hf O O O O O O O Hf Hf O Hf O O O O O O O O Hf O Hf O Hf Hf O O Hf O Hf O Hf O Hf Hf O Sn O O O Sn O O O O O O Sn O O O O Sn Sn O O O Sn O O O O O Sn Sn O Sn Sn Sn Sn O O", "tags": "000101000001100001110101011000110100001110110110101011000011010011101011212221211122111211212222122122212211221122212211112211121211211221221111111111111111111111111111111111111111", "positions_angstrom": [[4.517, 4.554, 6.343], [3.075, 4.313, 7.036], [4.161, 9.939, 6.36], [6.449, 1.567, 13.36], [8.043, 7.101, 6.426], [7.618, 5.268, 11.254], [4.951, 3.144, 5.686], [3.866, 0.668, 8.841], [1.1, 3.578, 8.703], [8.564, 9.489, 8.792], [5.426, 1.963, 6.704], [0.624, 8.221, 15.382], [1.839, 4.339, 12.026], [9.339, 2.092, 8.431], [1.422, 2.11, 6.596], [8.844, 5.83, 5.829], [1.598, 0.598, 7.176], [6.493, 8.291, 13.986], [4.099, -0.03, 11.955], [7.282, 2.417, 12.196], [9.036, 8.365, 6.488], [8.859, 3.214, 15.146], [6.899, 2.22, 7.269], [9.796, 4.435, 14.696], [2.257, 0.732, 8.655], [6.78, 6.608, 10.902], [8.669, 9.13, 10.352], [7.51, 6.721, 7.923], [4.508, 1.939, 8.057], [8.569, 0.456, 6.534], [0.84, 4.035, 15.114], [10.44, 7.389, 11.819], [5.689, 4.797, 7.45], [7.85, 1.941, 18.955], [2.621, 10.382, 6.141], [6.006, 6.187, 8.222], [9.541, 4.578, 6.545], [8.461, 1.982, 7.05], [5.779, 6.629, 12.208], [5.714, 6.198, 9.77], [10.123, 8.512, 10.689], [9.264, 9.726, 7.324], [7.542, 1.013, 17.63], [3.85, 6.172, 14.952], [1.624, 3.633, 7.15], [2.638, 10.365, 12.657], [3.238, 3.932, 12.766], [5.227, 0.574, 5.888], [7.505, 8.012, 10.654], [0.638, 4.596, 6.286], [2.872, 9.298, 15.492], [5.017, 7.252, 7.501], [1.352, 7.66, 12.547], [5.248, 7.918, 13.049], [9.304, 4.631, 8.178], [4.519, 5.859, 5.352], [5.155, 7.275, 5.875], [0.322, 10.137, 7.369], [9.283, 5.809, 15.475], [4.143, 0.55, 10.434], [6.736, 7.377, 5.491], [7.199, 7.392, 17.965], [4.384, 8.617, 5.454], [4.37, 9.854, 8.0], [7.089, 5.18, 14.189], [10.012, 3.502, 10.686], [0.247, 4.543, 11.728], [8.979, 3.137, 6.028], [3.958, 7.423, 13.915], [10.008, 3.449, 9.063], [4.742, 8.971, 11.958], [10.59, 5.99, 11.028], [3.72, 2.851, 23.773], [2.023, 6.346, 21.209], [8.963, 1.44, 23.288], [3.722, 1.479, 25.247], [1.973, 3.969, 23.471], [3.873, 5.259, 21.31], [0.221, 2.855, 23.768], [5.488, 5.308, 19.343], [3.605, 8.905, 19.778], [3.711, 2.378, 21.614], [5.468, 1.441, 23.287], [3.718, 6.739, 25.218], [3.677, 7.818, 21.568], [0.228, 8.058, 21.602], [7.306, 5.392, 21.078], [1.975, 9.226, 23.459], [5.554, 6.427, 21.203], [7.132, 7.891, 21.639], [7.22, 4.3, 25.292], [0.279, 2.486, 21.688], [3.717, 4.297, 25.293], [0.224, 8.109, 23.739], [5.468, 5.447, 24.857], [8.969, 3.966, 23.476], [0.149, 2.116, 13.093], [3.726, 9.535, 25.277], [8.973, 0.185, 24.865], [7.201, 3.973, 19.436], [5.468, 3.967, 23.481], [0.222, 4.3, 25.286], [7.223, 8.106, 23.743], [5.64, 1.421, 21.179], [0.22, 6.739, 25.211], [5.466, 6.694, 23.265], [10.463, 0.582, 20.031], [8.947, 1.69, 20.959], [5.478, 9.224, 23.462], [1.973, 6.699, 23.261], [6.608, 1.862, 16.632], [5.467, 2.806, 19.676], [7.218, 1.481, 25.248], [0.225, 9.537, 25.277], [0.222, 1.48, 25.238], [8.91, 6.772, 21.105], [3.724, 8.107, 23.741], [7.218, 6.74, 25.22], [6.981, 9.155, 19.785], [1.891, 7.596, 19.58], [8.926, 8.476, 19.865], [4.98, 10.274, 20.269], [8.964, 6.696, 23.262], [7.227, 9.536, 25.282], [7.198, 2.691, 21.632], [8.974, 5.875, 19.141], [9.871, 4.682, 13.108], [1.972, 5.447, 24.85], [10.457, 8.526, 17.76], [7.218, 2.853, 23.774], [7.433, 0.226, 21.001], [2.047, 8.228, 16.914], [8.97, 5.447, 24.852], [0.086, 5.604, 21.168], [8.481, 8.215, 15.861], [5.475, 0.185, 24.866], [1.976, 1.443, 23.286], [1.889, 1.403, 21.15], [8.973, 9.224, 23.46], [1.976, 0.185, 24.863], [2.543, 6.341, 15.915], [0.404, 9.122, 19.821], [0.071, 4.552, 19.349], [9.096, 3.527, 20.101], [1.52, 2.089, 14.55], [9.181, 7.432, 12.842], [2.084, 9.946, 18.229], [10.274, 10.019, 13.838], [5.398, 6.572, 17.783], [7.63, 0.671, 14.012], [3.878, 7.918, 17.829], [2.658, 2.559, 16.239], [0.858, 0.729, 15.934], [5.414, 7.806, 19.711], [5.915, 2.886, 14.224], [7.015, 3.583, 15.767], [7.166, 4.572, 17.455], [0.688, 3.135, 17.938], [3.566, 4.686, 17.861], [8.474, -0.021, 11.223], [1.749, 9.036, 13.852], [1.756, 1.405, 17.663], [1.943, 4.603, 20.051], [5.159, 0.804, 12.846], [3.006, 2.453, 13.361], [3.775, 3.874, 19.708], [3.555, 4.855, 14.09], [0.496, 5.763, 17.639], [5.181, 6.04, 15.872], [8.967, 0.577, 16.972], [6.818, 10.174, 18.141], [9.133, 6.926, 17.405], [1.907, 4.509, 16.805], [4.579, 4.007, 11.858], [6.442, 4.247, 12.491], [7.992, 7.034, 14.306], [9.187, 0.872, 12.791], [9.816, 9.734, 15.845], [2.701, 2.008, 19.336], [2.16, 9.989, 20.836]]}, "run_times": ["melt and quench of 2 cells with the learned potential PET-MAD, 64 runs (180 atoms): 2,368 to 6,278 s each on 4 vCPUs (AMD EPYC, Intel Xeon).", "r²SCAN relaxation, 126 runs (180 atoms): 95 to 953 s each on 16 vCPUs (AMD EPYC, Intel Xeon).", "HSE06 single point, 4 runs (180 atoms): 495 to 912 s each on 16 vCPUs (AMD EPYC, Intel Xeon)."]}